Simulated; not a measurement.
{"formula": "Sc2S", "space_group": "Pnma", "property": "relaxed structure and formation energy", "method": {"name": "r²SCAN", "program": "dft", "known_error": "On compounds other than oxides and halides in our tests, it missed measured formation enthalpies by 0.06 eV per atom and volumes by 1.6% on average. Its competing phases and elements may have used any of our builds. Put on one zero, their energies agreed within 0.13 meV per atom in nine of ten, but about one magnetic run in fifty ended in another state."}, "notes": ["A learned potential took the relaxation's first steps, and DFT finished it. No distortion of lower symmetry was looked for, except any that an order of spins or orbitals brings, so the crystal may be unstable against one.", "The hull is built from a list of measured and predicted phases of these elements, in the same method. Most of those were relaxed by a learned potential and then loosely by DFT, which in a few left the potential's cell as it was.", "In our tests the cohesive energies of 22 transition metals missed by 0.4 eV per atom on average, and a compound carries its elements' errors in proportion.", "The states at the Fermi level are averaged over about 0.1 eV.", "A label such as Sc1 counts that element's sites, in the structure's order.", "The formation energy is relative to hcp Sc (ferromagnetic in r²SCAN, unlike the real metal; the moments lower that metal by about 40 meV per Sc atom) and orthorhombic S₈."], "caution": "Some of these results are doubtful; see the notes after them.", "values": {"formation_energy_eV_per_atom": -1.334, "energy_above_hull_meV_per_atom": 81, "cohesive_energy_eV_per_atom": 5.0, "band_gap_eV": 0.0, "states_at_fermi_level_per_eV_per_atom": 0.66, "unenhanced_sommerfeld_coefficient_mJ_per_K2_per_mol_of_atoms": 1.55, "density_g_per_cm3": 3.59, "volume_Å3_per_atom": 18.78, "magnetic_order": "ferromagnetic", "kind_of_order_is_decided_in_this_method": false, "net_moment_μB_per_formula_unit": 0.42, "dimensions_of_bonding": 3, "is_polar": false, "nearest_neighbours_Å": {"Sc–S": 2.59}, "neighbours": {"Sc1": "2 S at 2.66 and 2.86 Å and 11 Sc at 3.00 to 3.55 Å", "Sc2": "3 S (2 at 2.80 and 1 at 2.87 Å) and 11 Sc at 3.08 to 3.59 Å", "Sc3": "5 S (1 at 2.61, 2 at 2.68 and 2 at 2.70 Å) and 10 Sc at 3.08 to 3.77 Å", "Sc4": "4 S (1 at 2.59, 2 at 2.73 and 1 at 2.91 Å) and 10 Sc at 3.11 to 3.55 Å", "Sc5": "4 S (2 at 2.66 and 2 at 2.70 Å) and 11 Sc at 3.14 to 3.68 Å", "Sc6": "5 S (4 at 2.63 and 1 at 2.64 Å) and 11 Sc at 3.19 to 3.77 Å", "S1": "7 Sc at 2.59 to 2.70 Å", "S2 and S3": "8 Sc at 2.63 to 2.91 Å"}, "lowest_mixture_of_other_formulas": [{"formula": "ScS", "space_group": "P6_3/mmc", "share_of_atoms": 0.667, "formation_energy_eV_per_atom": -2.123, "structure_is_by_analogy": true}, {"formula": "Sc", "share_of_atoms": 0.333}], "energy_above_that_mixture_meV_per_atom": 81}, "structure": {"cell": {"a": 19.211, "b": 3.548, "c": 9.919}, "sites": [["Sc", "4c", 0.0169, 0.25, 0.1176], ["Sc", "4c", 0.1124, 0.25, 0.8417], ["Sc", "4c", 0.159, 0.25, 0.5449], ["Sc", "4c", 0.2579, 0.25, 0.2827], ["Sc", "4c", 0.349, 0.25, 0.5922], ["Sc", "4c", 0.4661, 0.25, 0.8838], ["S", "4c", 0.123, 0.25, 0.2906], ["S", "4c", 0.2404, 0.25, 0.9917], ["S", "4c", 0.4339, 0.25, 0.1429]], "relaxed_in": "r²SCAN", "before_relaxation": {"source": "a guess, made by putting other elements into another crystal's structure, and relaxing or resizing it with learned potentials", "space_group": "Pnma", "cell": {"a": 19.252, "b": 3.525, "c": 9.898}, "sites": [["Sc", "4c", 0.0188, 0.25, 0.1164], ["Sc", "4c", 0.112, 0.25, 0.8442], ["Sc", "4c", 0.1574, 0.25, 0.5473], ["Sc", "4c", 0.2592, 0.25, 0.2822], ["Sc", "4c", 0.3477, 0.25, 0.5953], ["Sc", "4c", 0.4657, 0.25, 0.8845], ["S", "4c", 0.1249, 0.25, 0.2928], ["S", "4c", 0.2424, 0.25, 0.9934], ["S", "4c", 0.4349, 0.25, 0.1458]]}}, "notes_on_the_results": {"notes": ["Through its 2 to 5 S, each Sc shares a face with 0 to 1 Sc, edges with 2 to 11 Sc, and corners with 9 to 18 Sc (Sc–S–Sc 66 to 153°).", "Another structure of this formula, one from OQMD in space group P4/nmm, lies 61 meV per atom below the crystal. That structure has a formation energy of −1.395 eV per atom and 20.6 Å³ per atom, and is listed with 6 atoms in its primitive cell. On its own mesh of k-points, that structure's gap is zero in r²SCAN (a full calculation may find another magnetic order, and a gap that differs by about 1 eV).", "The relaxed crystal is itself among the listed phases, one built by analogy with a form of Sc₂Te.", "The magnetic order is undecided, since the lowest states are too close to rank with confidence. DFT often gives a metal weak moments that the real one lacks, so this one's may not be real."]}, "run_times": {"relaxation_and_ground_state": ["The learned potential PET-MAD, first guess at the structure, which DFT may not use (36 atoms): 11 s on 4 vCPUs (AMD EPYC).", "r²SCAN single point, 20 runs: from 13 s (36 atoms, 84 k-points, light settings) to 17 min (72 atoms, 36 k-points, spin-polarised, light settings) on 16 vCPUs, summing to 84 min.", "r²SCAN relaxation (36 atoms, 72 k-points, spin-polarised, 5 steps): 2.2 min on 16 vCPUs (Intel Xeon).", "r²SCAN single point with band energies (36 atoms, 132 k-points, bands at 108 k-points, spin-polarised): 3.0 min on 16 vCPUs (Intel Xeon).", "Together these used 24 vCPU-hours."]}}